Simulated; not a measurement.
{"material": "amorphous C₂₈N₂₈Si₂₆H₁₈ at 2.897 g/cm³", "family": "covalent amorphous films", "design": {"base": "C", "second": "N", "second_percent": 28, "third": "H", "third_percent": 18, "fourth": "Si", "fourth_percent": 26, "packing": 102}, "nominal_atomic_percent": {"C": 28.0, "H": 18.0, "N": 28.0, "Si": 26.0}, "method": "One cell of this glass, which learned potentials quenched from the melt and DFT then relaxed. One cell's values scatter about the glass's. Springs hindered gas molecules from forming while it was hot, and where there is Si they also hinder any O from bonding to C or H. The density is an input. So fast a quench leaves far more dangling bonds than a real film has, and the composition may really crystallise or unmix. VASP then calculated the cells in r²SCAN+rVV10 at one k-point, without spin. A cell counts as relaxed if no force is over 0.15 eV/Å. A learned potential proposes how the ions follow a strain or a field, and directions in which it slides are pinned. That can leave one cell's modulus a fifth too high. The moduli are Voigt's averages, an upper bound. Neighbours are counted within 0.4 Å of the sum of their covalent radii but not across four-membered rings, and their means are over the atoms other than hydrogen. The mean bond length averages each kind of bond's median, and leaves out bonds to hydrogen. The formation energy is from the elements' crystals and molecules, whose runs had their own cutoff and k-meshes, with no correction. The electrons' responses are plain r²SCAN's. The spectrum is of independent electrons on a finer mesh, with the empty bands raised by HSE06's shift. The index is at 633 nm, from ε∞ in a finite field, with that spectrum's dispersion. A defect's absorption can pull a cell's index below √ε∞.", "check_against_measurements": {"summary": "Against measurements on deposited films, at their measured densities, this method's mean error, and its root-mean-square error in a change, were: Young's modulus 15% high and 31% (9 cases, and 4 with no value); index 31% high and 76% (10 cases, and 7 with no value); dielectric constant κ 4% low and 23% (13 cases, and 1 with no value). Over amorphous materials of all sorts, they were 1% high and 2% for 50 bond lengths, and 1% high and 13% for 53 coordination numbers. The index did no better than predicting no change. No formation energy or thermal conductivity was compared.", "properties": {"Young's modulus": {"bar": "missed, with an error in a change of 31%, against a bar of 22% and 143% for predicting no change", "least_change_taken_as_resolved": "37%"}, "dielectric constant κ": {"bar": "missed, with an error in a change of 23%, against a bar of 15% and 40% for predicting no change", "least_change_taken_as_resolved": "27%"}, "mean bond length": {"bar": "missed, with an error in a change of 2.7% among films, against a bar of 2% and 22% for predicting no change", "least_change_taken_as_resolved": "4%"}, "mean coordination number": {"bar": "missed, with an error in a change of 13% (15% among films), against a bar of 10% and 69% for predicting no change", "least_change_taken_as_resolved": "17%"}}, "failed": {"refractive index": "an error in a change of 76%, against a bar of 3.5% and 18% for predicting no change"}}, "atoms_in_the_cell": {"C": 32, "H": 20, "N": 32, "Si": 30}, "density_g_per_cm3": 2.897, "youngs_modulus_gpa": 273.468, "mean_coordination": 3.511, "mean_bond_length_angstrom": 1.698, "formation_energy_ev_per_atom": -0.409, "pressure_gpa": 9.882, "bulk_modulus_gpa": 191.895, "shear_modulus_gpa": 108.306, "hse06_gap_between_levels_at_gamma_ev": 0.259, "failures": ["It gave no response to a field. Its gap in r²SCAN is under 0.25 eV, which is too narrow for a finite field."], "structure_from_the_learned_potential": {"cubic_cell_side_angstrom": 9.905, "positions_angstrom": {"C": [[0.181, 6.702, 5.96], [8.174, 3.489, 3.529], [1.295, 6.1, 6.731], [5.883, 0.034, 2.113], [9.533, 8.088, 7.948], [9.098, 7.333, 6.917], [1.807, 3.991, 5.478], [3.485, 3.182, 7.448], [4.666, 3.197, 8.321], [1.93, 5.982, 9.099], [6.089, 2.419, 1.479], [1.517, 1.921, 4.486], [8.284, 1.563, 0.299], [8.664, 2.796, 2.236], [2.617, 4.772, 8.901], [6.651, 7.668, 6.721], [1.08, 8.09, 8.28], [2.124, 2.62, 5.602], [1.673, 4.244, 4.042], [6.731, 1.215, 1.961], [1.316, 2.871, 3.536], [6.007, 9.9, 8.805], [1.572, 6.736, 7.888], [6.697, 9.132, 6.469], [1.865, 4.816, 6.563], [8.203, 1.36, 1.862], [6.924, 0.281, 7.563], [2.614, 4.269, 7.635], [7.712, 6.844, 6.911], [4.166, 1.184, 6.275], [7.603, 5.34, 6.994], [3.174, 2.273, 6.47]], "H": [[4.682, 1.073, 7.221], [5.43, 9.752, 1.124], [6.767, 7.503, 8.797], [5.179, 2.253, 8.448], [6.463, 1.188, 7.169], [2.754, 4.338, 3.766], [0.3, 8.718, 0.77], [9.602, 5.92, 5.397], [7.048, 6.728, 4.72], [5.908, 0.934, 9.343], [7.084, 3.459, 3.315], [5.547, 2.082, 0.588], [8.826, 8.587, 8.606], [5.707, 9.357, 6.082], [7.736, 0.816, 9.661], [9.169, 6.566, 8.808], [0.524, 7.452, 5.249], [6.509, 9.247, 9.509], [7.793, 5.037, 5.967], [8.805, 0.553, 2.271]], "N": [[2.882, 0.423, 8.964], [0.23, 0.954, 8.115], [8.403, 2.732, 6.757], [9.848, 3.655, 8.962], [3.49, 2.686, 1.121], [9.124, 6.111, 9.717], [1.077, 8.166, 1.123], [5.325, 7.216, 2.611], [7.139, 3.993, 9.099], [6.98, 5.798, 4.321], [0.971, 4.638, 1.529], [3.8, 7.916, 9.729], [4.886, 5.893, 7.931], [4.451, 6.275, 5.178], [3.941, 8.941, 4.268], [8.092, 8.018, 1.625], [7.258, 5.317, 1.692], [0.538, 9.086, 3.517], [1.079, 1.784, 0.786], [1.802, 9.644, 6.115], [9.53, 6.35, 3.188], [9.136, 0.372, 5.618], [4.308, 1.84, 3.666], [2.446, 7.01, 3.047], [5.915, 3.534, 5.483], [4.636, 5.272, 0.66], [4.85, 4.495, 3.137], [7.698, 8.547, 3.922], [6.826, 1.334, 4.764], [2.943, 0.028, 1.997], [6.465, 7.117, 9.691], [3.983, 8.415, 7.081]], "Si": [[8.724, 1.054, 7.143], [4.248, 0.251, 3.057], [1.215, 5.686, 2.931], [4.933, 7.03, 6.683], [7.805, 6.621, 0.675], [7.599, 2.835, 5.213], [8.156, 5.289, 3.222], [9.883, 1.972, 9.445], [6.657, 8.364, 2.55], [0.752, 0.276, 4.868], [9.106, 8.031, 3.067], [5.263, 1.976, 5.068], [3.855, 3.907, 9.861], [5.509, 4.979, 4.66], [2.072, 7.64, 9.777], [4.01, 7.252, 3.79], [5.993, 4.54, 7.916], [7.514, 3.285, 0.708], [3.456, 9.457, 5.841], [4.598, 2.94, 2.428], [5.551, 5.596, 2.034], [7.627, 9.753, 5.065], [1.874, 8.639, 2.522], [0.58, 2.973, 1.947], [1.553, 9.821, 7.827], [2.649, 1.18, 0.686], [4.214, 9.201, 8.638], [4.865, 6.573, 9.492], [0.5, 5.03, 9.856], [8.453, 4.014, 7.967]]}}, "structure_relaxed_by_dft": {"cubic_cell_side_angstrom": 9.905, "positions_angstrom": {"C": [[0.168, 6.715, 5.991], [8.175, 3.455, 3.502], [1.311, 6.115, 6.73], [5.865, 0.026, 2.111], [9.535, 8.114, 7.981], [9.093, 7.354, 6.958], [1.806, 3.995, 5.481], [3.503, 3.192, 7.434], [4.688, 3.209, 8.307], [1.939, 5.997, 9.103], [6.055, 2.409, 1.448], [1.515, 1.922, 4.484], [8.288, 1.562, 0.26], [8.664, 2.776, 2.205], [2.609, 4.752, 8.92], [6.644, 7.672, 6.714], [1.09, 8.098, 8.283], [2.132, 2.608, 5.601], [1.702, 4.256, 4.038], [6.721, 1.218, 1.986], [1.308, 2.882, 3.539], [6.03, 9.903, 8.816], [1.591, 6.755, 7.874], [6.691, 9.138, 6.47], [1.849, 4.798, 6.574], [8.198, 1.337, 1.805], [6.916, 0.285, 7.567], [2.598, 4.247, 7.651], [7.71, 6.865, 6.917], [4.165, 1.175, 6.282], [7.608, 5.362, 7.005], [3.184, 2.269, 6.471]], "H": [[4.692, 1.059, 7.222], [5.41, 9.688, 1.126], [6.781, 7.431, 8.754], [5.198, 2.261, 8.423], [6.465, 1.194, 7.165], [2.784, 4.336, 3.768], [0.301, 8.748, 0.761], [9.576, 5.937, 5.425], [7.052, 6.715, 4.689], [5.934, 0.92, 9.384], [7.079, 3.459, 3.287], [5.514, 2.078, 0.542], [8.836, 8.615, 8.653], [5.699, 9.378, 6.092], [7.781, 0.788, 9.618], [9.242, 6.689, 8.896], [0.493, 7.48, 5.284], [6.519, 9.211, 9.498], [7.732, 5.068, 5.966], [8.814, 0.536, 2.213]], "N": [[2.875, 0.432, 8.974], [0.243, 0.968, 8.096], [8.403, 2.74, 6.755], [9.864, 3.666, 8.934], [3.458, 2.708, 1.143], [9.116, 6.102, 9.717], [1.047, 8.169, 1.137], [5.325, 7.202, 2.608], [7.158, 4.017, 9.098], [6.98, 5.771, 4.325], [0.973, 4.646, 1.523], [3.803, 7.933, 9.748], [4.876, 5.904, 7.94], [4.459, 6.285, 5.173], [3.95, 8.931, 4.276], [8.093, 7.999, 1.627], [7.26, 5.317, 1.699], [0.527, 9.084, 3.531], [1.074, 1.791, 0.778], [1.805, 9.628, 6.105], [9.528, 6.341, 3.203], [9.13, 0.367, 5.617], [4.31, 1.829, 3.669], [2.441, 7.017, 3.032], [5.921, 3.524, 5.478], [4.654, 5.266, 0.661], [4.846, 4.485, 3.143], [7.691, 8.53, 3.924], [6.833, 1.327, 4.792], [2.917, 0.04, 2.008], [6.468, 7.101, 9.67], [3.983, 8.421, 7.103]], "Si": [[8.723, 1.059, 7.143], [4.257, 0.234, 3.048], [1.214, 5.681, 2.929], [4.905, 7.029, 6.687], [7.801, 6.613, 0.675], [7.614, 2.825, 5.206], [8.164, 5.265, 3.223], [9.892, 1.989, 9.429], [6.649, 8.369, 2.539], [0.746, 0.283, 4.872], [9.101, 8.02, 3.063], [5.264, 1.961, 5.072], [3.857, 3.905, 9.868], [5.498, 4.967, 4.662], [2.073, 7.644, 9.802], [4.01, 7.253, 3.776], [5.99, 4.553, 7.947], [7.487, 3.246, 0.683], [3.461, 9.45, 5.846], [4.607, 2.929, 2.421], [5.56, 5.579, 2.042], [7.621, 9.745, 5.056], [1.857, 8.652, 2.529], [0.583, 2.975, 1.945], [1.558, 9.83, 7.82], [2.647, 1.2, 0.696], [4.221, 9.225, 8.66], [4.853, 6.58, 9.508], [0.516, 5.04, 9.836], [8.471, 4.033, 7.958]]}}, "run_times": ["melt and quenches on learned NEPs in LAMMPS, and an anneal on PET-MAD-S 1.6, 6 runs (112 to 114 atoms): 3,433 to 6,088 s each on 4 vCPUs (AMD EPYC, Intel Xeon).", "r²SCAN+rVV10 relaxation in VASP, 6 runs (112 to 114 atoms): 301 to 3,760 s each on 16 vCPUs (AMD EPYC, Intel Xeon).", "r²SCAN response to a field in VASP, with no result, 2 runs: 78 to 3,556 s each on 16 vCPUs (AMD EPYC).", "r²SCAN+rVV10 elastic constants in VASP, 6 runs (112 to 114 atoms): 690 to 1,161 s each on 16 vCPUs (AMD EPYC, Intel Xeon).", "HSE06 levels in VASP, 4 runs (112 to 114 atoms): 74 to 1,161 s each on 16 vCPUs (AMD EPYC, Intel Xeon).", "r²SCAN optical spectrum in VASP, 4 runs (112 to 114 atoms): 286 to 527 s each on 16 vCPUs (AMD EPYC, Intel Xeon).", "r²SCAN response to a field in VASP, 2 runs (112 to 113 atoms): 1,001 to 1,633 s each on 16 vCPUs (Intel Xeon).", "r²SCAN+rVV10 force constants in VASP, 2 runs (112 to 113 atoms): 536 to 846 s each on 16 vCPUs (AMD EPYC, Intel Xeon)."]}